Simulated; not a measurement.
{"material": "amorphous Ba₀.₈Ga₀.₂O₀.₉₄N₀.₁ on GaN", "family": "amorphous insulators on GaN and silicon carbide", "design": {"channel": "GaN", "host": "Ba", "guest": "Ga", "share": 0.2, "nitrogen": 0.1}, "what": "one cell of amorphous Ba₀.₈Ga₀.₂O₀.₉₄N₀.₁", "formula": "Ba37Ga9N5O43", "method": "Quenched from the melt with the learned potential PET-MAD, which also gave the vibrations, and relaxed with its cell in r²SCAN (our DFT code). The gap with vibrations is from one snapshot, so its difference from the gap at rest is noisy. A gap is at Γ. It passes over one filled level for every 20 anions, and up to as many empty ones that are spread over fewer than ten atoms. The optical permittivity is from r²SCAN in VASP.", "check_against_measurements": {"summary": "Barriers for holes were compared with 18 photoemission values from three groups, mostly of simple oxides on GaN. A change of insulator within one group's values was 0.63 eV off, against 1.03 eV for predicting no change, but among the metal oxides alone it was hardly better than predicting no change. Barriers for electrons failed the same check (1.6 eV off, no better than no change), and oxynitrides, the interface's own dipole and the other properties are unchecked.", "properties": {"barrier for holes": {"bar": "missed, with an error in a change of 0.63 eV, where 0.5 was allowed and predicting no change gives 1.03", "least_change_taken_as_resolved": "0.65 eV"}}, "failed": {"barrier for electrons": "an error in a change of 1.63 eV, against a bar of 0.50 and 1.60 for predicting no change"}}, "known_limit": "Against 12 measured cases on GaN and SiC, ten of this method's conduction edges were within about 0.8 eV, as often high as low. MgO's was about 3 eV too low, and that of an oxide of Al and Ti 1.5 eV too high. So a change in the barrier for electrons between insulators was no better than predicting none.", "caveats": ["By our own rule, a cell is partly crystallised if its cations' strongest Bragg peak is over half a perfect crystal's. Glassy ones have 0.15 to 0.4 of it, and some lie between.", "The hybrid's gaps of these glasses can miss those of real films by about 2 eV either way. Silica's is 9.9 eV against a measured 8.9 (Afanas'ev and Stesmans, 2000), and MgO's barriers on GaN are 2.3 eV for holes and 0.1 for electrons, against a measured 1.2 and 2.8 (Supardan and colleagues, 2019)."], "quench_ps": 13.8, "partly_crystallised": false, "gap_ev": {"r2scan": 1.253, "hse06": 1.841, "dielectric_dependent_pbe0": 2.621, "dielectric_dependent_pbe0_with_vibrations": 2.635}, "cations": {"Ba": {"anions_around": 4.838, "median_bond_angstrom": 2.667}, "Ga": {"anions_around": 3.778, "median_bond_angstrom": 1.875}}, "largest_force_left_ev_angstrom": 0.043, "structure_from_learned_potential": {"lattice_angstrom": [[12.781, 0.0, 0.0], [0.0, 12.781, 0.0], [0.0, 0.0, 12.781]], "sites_fractional": [["Ba", 0.0582, 0.4455, 0.8275], ["Ba", 0.9537, 0.561, 0.5148], ["O", 0.268, 0.1526, 0.617], ["Ba", 0.177, 0.2039, 0.0971], ["Ga", 0.7607, 0.9487, 0.8077], ["N", 0.1796, 0.8064, 0.9381], ["N", 0.6237, 0.969, 0.864], ["Ba", 0.6465, 0.1103, 0.3249], ["O", 0.6429, 0.2836, 0.6635], ["Ba", 0.2911, 0.9622, 0.6609], ["O", 0.3761, 0.679, 0.2573], ["Ga", 0.9262, 0.5292, 0.0506], ["Ba", 0.7012, 0.475, 0.9669], ["Ga", 0.7119, 0.9098, 0.5626], ["O", 0.9584, 0.2199, 0.152], ["O", 0.1635, 0.0715, 0.9308], ["O", 0.7023, 0.2679, 0.0017], ["O", 0.7761, 0.5612, 0.4055], ["O", 0.652, 0.4987, 0.1562], ["Ga", 0.5256, 0.9522, 0.7549], ["Ba", 0.4621, 0.1961, 0.5984], ["O", 0.1168, 0.9001, 0.3322], ["Ba", 0.7594, 0.6572, 0.2097], ["N", 0.4275, 0.4002, 0.5139], ["Ba", 0.3653, 0.4183, 0.9713], ["O", 0.1733, 0.5727, 0.2095], ["Ba", 0.9597, 0.749, 0.9236], ["O", 0.379, 0.4409, 0.2037], ["O", 0.7599, 0.7696, 0.5478], ["Ba", 0.2225, 0.741, 0.4108], ["Ba", 0.5386, 0.2763, 0.1201], ["Ba", 0.7944, 0.3487, 0.2143], ["Ba", 0.717, 0.9946, 0.0563], ["Ba", 0.675, 0.3824, 0.4769], ["O", 0.0506, 0.591, 0.0002], ["O", 0.3684, 0.2214, 0.0102], ["O", 0.815, 0.2381, 0.3846], ["Ba", 0.2713, 0.0242, 0.3347], ["O", 0.5686, 0.0808, 0.1384], ["O", 0.17, 0.3951, 0.0361], ["Ba", 0.2013, 0.801, 0.1399], ["Ba", 0.1061, 0.7349, 0.6933], ["Ba", 0.1133, 0.2409, 0.542], ["O", 0.7566, 0.9845, 0.4464], ["Ga", 0.6939, 0.6608, 0.4717], ["O", 0.9857, 0.0901, 0.5317], ["Ba", 0.5005, 0.8388, 0.2518], ["O", 0.0973, 0.4373, 0.4751], ["O", 0.793, 0.8117, 0.8436], ["O", 0.293, 0.4368, 0.7935], ["O", 0.0516, 0.7273, 0.5113], ["O", 0.1154, 0.9313, 0.7504], ["Ba", 0.6137, 0.7613, 0.9329], ["Ba", 0.474, 0.7325, 0.5899], ["Ba", 0.0832, 0.4066, 0.2819], ["N", 0.3676, 0.8778, 0.4676], ["O", 0.6329, 0.5809, 0.5791], ["O", 0.2938, 0.5979, 0.0423], ["O", 0.8323, 0.0589, 0.8757], ["O", 0.8018, 0.9653, 0.668], ["Ba", 0.989, 0.0751, 0.7402], ["Ba", 0.5299, 0.4556, 0.6953], ["Ba", 0.3302, 0.6882, 0.8516], ["Ba", 0.383, 0.2968, 0.3569], ["Ba", 0.9584, 0.8929, 0.4655], ["O", 0.923, 0.4986, 0.1894], ["O", 0.4458, 0.8306, 0.7785], ["O", 0.829, 0.634, 0.0185], ["Ga", 0.159, 0.9362, 0.8913], ["N", 0.5721, 0.9425, 0.6061], ["O", 0.963, 0.6013, 0.7286], ["O", 0.1633, 0.2083, 0.3094], ["O", 0.9004, 0.4236, 0.9563], ["Ba", 0.6373, 0.1776, 0.8365], ["Ba", 0.7693, 0.6539, 0.7226], ["Ba", 0.9034, 0.2288, 0.9694], ["Ba", 0.2626, 0.4816, 0.5949], ["O", 0.4358, 0.0703, 0.7689], ["O", 0.3313, 0.9387, 0.1656], ["O", 0.6, 0.7125, 0.3772], ["O", 0.4776, 0.0899, 0.4257], ["O", 0.6483, 0.8213, 0.1181], ["O", 0.0639, 0.2611, 0.7527], ["Ba", 0.801, 0.1488, 0.5598], ["Ba", 0.2556, 0.2147, 0.8078], ["O", 0.5836, 0.3041, 0.3166], ["Ba", 0.5279, 0.5302, 0.3132], ["Ga", 0.3199, 0.5697, 0.1889], ["Ba", 0.9802, 0.1208, 0.3143], ["Ba", 0.4136, 0.0264, 0.0077], ["Ga", 0.4786, 0.9626, 0.4939], ["Ga", 0.1609, 0.5344, 0.0668], ["O", 0.2888, 0.6761, 0.644], ["O", 0.5895, 0.5822, 0.8394]]}, "structure_after_r2scan": {"lattice_angstrom": [[12.893, 0.207, 0.169], [0.207, 12.632, -0.333], [0.169, -0.333, 12.868]], "sites_fractional": [["Ba", 0.0417, 0.4468, 0.8251], ["Ba", 0.9542, 0.5683, 0.5153], ["O", 0.2632, 0.148, 0.6046], ["Ba", 0.1822, 0.2058, 0.0986], ["Ga", 0.7568, 0.952, 0.8037], ["N", 0.1591, 0.8224, 0.9479], ["N", 0.6189, 0.9772, 0.8608], ["Ba", 0.6456, 0.1063, 0.3238], ["O", 0.6406, 0.2848, 0.6591], ["Ba", 0.2881, 0.9623, 0.6615], ["O", 0.3744, 0.6761, 0.2479], ["Ga", 0.9321, 0.5335, 0.0579], ["Ba", 0.7076, 0.4817, 0.974], ["Ga", 0.7101, 0.9037, 0.5584], ["O", 0.9639, 0.2385, 0.1656], ["O", 0.1209, 0.0899, 0.9373], ["O", 0.7065, 0.2764, 0.9976], ["O", 0.7774, 0.5461, 0.4037], ["O", 0.6571, 0.5066, 0.1646], ["Ga", 0.5219, 0.9545, 0.7545], ["Ba", 0.4523, 0.2046, 0.6094], ["O", 0.1184, 0.8929, 0.3229], ["Ba", 0.7601, 0.6691, 0.2167], ["N", 0.4325, 0.4105, 0.5053], ["Ba", 0.3727, 0.3992, 0.9614], ["O", 0.1787, 0.5594, 0.2013], ["Ba", 0.9543, 0.7481, 0.926], ["O", 0.3869, 0.4336, 0.1914], ["O", 0.7702, 0.7636, 0.5368], ["Ba", 0.224, 0.7362, 0.4021], ["Ba", 0.5475, 0.2846, 0.121], ["Ba", 0.7969, 0.3682, 0.2357], ["Ba", 0.723, 0.9938, 0.0501], ["Ba", 0.6593, 0.3839, 0.4809], ["O", 0.0545, 0.591, 0.002], ["O", 0.3689, 0.2129, 0.0141], ["O", 0.8084, 0.2305, 0.3853], ["Ba", 0.2686, 0.0248, 0.3462], ["O", 0.5777, 0.0874, 0.1352], ["O", 0.1771, 0.3888, 0.0054], ["Ba", 0.2011, 0.805, 0.1435], ["Ba", 0.1062, 0.7369, 0.6951], ["Ba", 0.1083, 0.2398, 0.5377], ["O", 0.7531, 0.9783, 0.4453], ["Ga", 0.6955, 0.6555, 0.4686], ["O", 0.9827, 0.0867, 0.5247], ["Ba", 0.4975, 0.8356, 0.2521], ["O", 0.1, 0.4402, 0.4776], ["O", 0.7905, 0.8183, 0.8492], ["O", 0.3551, 0.3699, 0.767], ["O", 0.06, 0.7316, 0.5139], ["O", 0.1149, 0.9388, 0.7553], ["Ba", 0.6093, 0.7679, 0.9324], ["Ba", 0.4669, 0.7241, 0.5976], ["Ba", 0.0823, 0.4065, 0.2836], ["N", 0.365, 0.8701, 0.4736], ["O", 0.6304, 0.5882, 0.5775], ["O", 0.2972, 0.5889, 0.0334], ["O", 0.8269, 0.0659, 0.869], ["O", 0.7968, 0.9619, 0.6638], ["Ba", 0.9815, 0.0793, 0.7334], ["Ba", 0.5276, 0.4625, 0.7038], ["Ba", 0.323, 0.7106, 0.8679], ["Ba", 0.3856, 0.2976, 0.3533], ["Ba", 0.9553, 0.8909, 0.4603], ["O", 0.9298, 0.5107, 0.1954], ["O", 0.4433, 0.8359, 0.7875], ["O", 0.8338, 0.6385, 0.0286], ["Ga", 0.1375, 0.9509, 0.899], ["N", 0.5688, 0.9275, 0.6058], ["O", 0.9609, 0.6094, 0.7313], ["O", 0.1641, 0.2064, 0.3113], ["O", 0.9049, 0.4235, 0.9627], ["Ba", 0.6428, 0.1844, 0.8354], ["Ba", 0.7655, 0.6608, 0.7175], ["Ba", 0.9094, 0.2268, 0.9817], ["Ba", 0.2671, 0.4655, 0.6053], ["O", 0.4259, 0.0714, 0.7637], ["O", 0.3363, 0.9394, 0.1686], ["O", 0.6056, 0.7101, 0.3751], ["O", 0.4793, 0.0784, 0.4293], ["O", 0.6475, 0.8275, 0.1185], ["O", 0.0596, 0.2651, 0.7397], ["Ba", 0.7947, 0.1476, 0.5569], ["Ba", 0.2458, 0.2056, 0.8064], ["O", 0.5832, 0.3031, 0.3117], ["Ba", 0.5234, 0.5327, 0.3137], ["Ga", 0.3237, 0.5627, 0.1775], ["Ba", 0.9781, 0.1231, 0.3109], ["Ba", 0.4293, 0.0251, 0.0121], ["Ga", 0.4771, 0.9535, 0.497], ["Ga", 0.1654, 0.5267, 0.0576], ["O", 0.2916, 0.6561, 0.6793], ["O", 0.6097, 0.5876, 0.8367]]}, "run_times": ["r²SCAN and HSE06 on the channel's crystal in our DFT code (4 atoms): 11 s on 16 vCPUs (Intel Xeon).", "melt, quench and vibrations of the glass with PET-MAD, 6 runs (94 atoms): 1,491 to 1,587 s each on 4 vCPUs (AMD EPYC).", "r²SCAN relaxation of the glass in our DFT code, 6 runs (94 atoms): 520 to 1,796 s each on 16 vCPUs (Intel Xeon).", "levels of the glass in our DFT code, once with HSE06 and twice with dielectric-dependent PBE0, 6 runs (94 atoms): 467 to 1,024 s each on 16 vCPUs (Intel Xeon).", "melt and quench of the insulator on the channel with PET-MAD, 10 runs (279 atoms): 1,091 to 1,569 s each on 16 vCPUs (AMD EPYC).", "r²SCAN relaxation of the stack in our DFT code, 10 runs (369 atoms): 704 to 2,047 s each on 16 vCPUs (AMD EPYC, Intel Xeon)."]}